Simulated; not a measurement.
{"formula": "AgScW2O8", "space_group": "P1", "property": "orbital make-up of the electronic states", "method": {"name": "r²SCAN, with Löwdin's projections of the states", "program": "our DFT code", "known_error": "In our tests on 61 crystals, our DFT code and VASP agreed within 0.05 eV on a centre and 1 point on a share nine times in ten, but another choice of orbitals often changes a share by 10 to 60% of itself, and typically moves a centre by 0.1 eV, or by 0.3 for an early metal's d and 0.7 for a metal's p."}, "notes": ["Our DFT code projects the states on free atoms' orbitals, made orthogonal by Löwdin's method, and our own script averages over energy, so counts and shares are approximate.", "A shell's centre is the mean energy of the middle 80% of its filled states, over all its element's atoms, and its marks are the means around their 10% and 90% points. Its count includes its share of the bonds, so a formally empty shell has one too.", "What a shell has below the lowest energy that is counted, as in the 2s bands of N, O and F, is left out, so its count can be short.", "Energies are from the valence-band top, and states are counted down to −12 eV. A shell may have gaps between its marks, so its centre is a mean and needn't be a level. Weight in a distant band can pull a mark far out, and the centre too.", "The shares of the highest filled and the lowest empty state are means over any states that are degenerate with them. Those within 0.3 eV can differ, since a flatter band nearby can outweigh that state.", "The rest of the states lies in shells that aren't named, such as most elements' outer s, or in no orbital, as between the atoms. Most metals' empty p shells aren't projected on, so their neighbours' counts and shares take in part of that weight.", "The d shell of Sc is wide enough to take in part of the neighbours' states, so its weight in the filled states can be too high.", "These states are calculated without spin–orbit coupling, which would split W 5d.", "The remaining notes are on the crystal's structure and ground state.", "r²SCAN puts Cu's and Ag's filled d levels too high, so such a compound's gap is typically 0.8 to 1.5 eV too narrow, and can close."], "caution": "The crystal's structure or ground state is in some doubt; see the notes after the results.", "structure": {"cell": {"a": 4.974, "b": 6.097, "c": 6.196, "alpha": 117.65, "beta": 110.13, "gamma": 90.78}, "sites": [["Ag", "1a", 0, 0, 0], ["Sc", "1a", 0.3956, 0.4516, 0.941], ["W", "1a", 0.2137, 0.7406, 0.4621], ["W", "1a", 0.7061, 0.3804, 0.4571], ["O", "1a", 0.1181, 0.5449, 0.6514], ["O", "1a", 0.1914, 0.0538, 0.6777], ["O", "1a", 0.2454, 0.7603, 0.1914], ["O", "1a", 0.3244, 0.364, 0.2211], ["O", "1a", 0.5919, 0.7532, 0.6493], ["O", "1a", 0.6489, 0.3559, 0.7162], ["O", "1a", 0.7247, 0.0742, 0.2506], ["O", "1a", 0.8055, 0.5533, 0.2579]], "relaxed_in": "r²SCAN", "starting_structure": "a calculated one from the Alexandria database"}, "values": {"filled_shells": {"Ag 4d": {"electrons_per_atom": 9.8, "centre_eV": -1.57, "lower_mark_eV": -3.9, "upper_mark_eV": -0.5}, "Sc 3d": {"electrons_per_atom": 1.1, "centre_eV": -4.45, "lower_mark_eV": -6.5, "upper_mark_eV": -2.4}, "W 5d": {"electrons_per_atom": 3.1, "centre_eV": -5.55, "lower_mark_eV": -6.8, "upper_mark_eV": -3.2}, "O 2p": {"electrons_per_atom": 4.8, "centre_eV": -4.0, "lower_mark_eV": -6.4, "upper_mark_eV": -2.0}}, "shares_within_0.3_eV_of_the_valence_band_top_percent": {"Ag 4d": 58, "O 2p": 33, "W 5d": 4, "Sc 3d": 1, "the rest": 4}, "shares_within_0.3_eV_of_the_conduction_band_bottom_percent": {"W 5d": 57, "O 2p": 19, "Sc 3d": 18, "Ag 4d": 1, "the rest": 6}, "shares_of_the_highest_filled_state_percent": {"Ag 4d": 56, "O 2p": 39, "W 5d": 2, "the rest": 3}, "shares_of_the_lowest_empty_state_percent": {"W 5d": 60, "Sc 3d": 19, "O 2p": 17, "the rest": 3}}, "ground_state": {"method": "r²SCAN", "program": "our DFT code", "energy_above_hull_meV_per_atom": 50, "magnetic_order": "none"}, "notes_on_the_results": {"notes": ["The remaining notes are on the crystal's structure and ground state.", "The crystal lies 50 meV per atom above another structure of this formula, one built by analogy with a form of LiScW₂O₈, in space group C2/c."]}, "run_times": {"this_property": ["Our DFT code, r²SCAN single point with density of states (12 atoms, 150 k-points, 1,452-point k-mesh for the density of states): 69 s on 16 vCPUs (AMD EPYC)."]}}